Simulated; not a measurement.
{"formula": "Mn3FePd12", "space_group": "P4/mmm", "property": "orbital make-up of the electronic states", "method": {"name": "r²SCAN, with Löwdin's projections of the states", "program": "our DFT code", "known_error": "In our tests on 61 crystals, our DFT code and VASP agreed within 0.05 eV on a centre and 1 point on a share nine times in ten, but another choice of orbitals often changes a share by 10 to 60% of itself, and typically moves a centre by 0.1 eV, or by 0.3 for an early metal's d and 0.7 for a metal's p."}, "notes": ["Our DFT code projects the states on free atoms' orbitals, made orthogonal by Löwdin's method, and our own script averages over energy, so counts and shares are approximate.", "A shell's centre is the mean energy of the middle 80% of its filled states, over all its element's atoms, and its marks are the means around their 10% and 90% points. Its count includes its share of the bonds, so a formally empty shell has one too.", "Energies are from the Fermi level, and states are counted down to −12 eV. A shell may have gaps between its marks, so its centre is a mean and needn't be a level. Weight in a distant band can pull a mark far out, and the centre too.", "Densities of states are of both spins, and are converged to about 5%, except beside narrow peaks and in dips. Those at the Fermi level are averaged over about 0.1 eV, so beside a steep edge they take in its tail.", "The rest of the states lies in shells that aren't named, such as most elements' outer s, or in no orbital, as between the atoms. Most metals' empty p shells aren't projected on, so their neighbours' counts and shares take in part of that weight.", "The remaining notes are on the crystal's structure and ground state.", "r²SCAN puts the magnetic metals Cr, Fe and Co too low in energy beside many of their compounds, so one that has been made can seem unstable, most of all where that element is among its competing phases.", "r²SCAN can give a metal moments that are too large, or that the real one lacks, and can choose the wrong order."], "values": {"filled_shells": {"Mn 3d": {"electrons_per_atom": 5.4, "centre_eV": -2.86, "lower_mark_eV": -4.6, "upper_mark_eV": -1.0}, "Fe 3d": {"electrons_per_atom": 6.3, "centre_eV": -3.94, "lower_mark_eV": -5.4, "upper_mark_eV": -1.1}, "Pd 4d": {"electrons_per_atom": 9.3, "centre_eV": -2.75, "lower_mark_eV": -4.8, "upper_mark_eV": -0.8}}, "states_at_the_fermi_level_per_eV_per_atom": 0.76, "mean_states_per_eV_per_atom_in_ranges_from_the_fermi_level": {"−1.5 to 0 eV": 1.39, "−0.3 to 0 eV": 0.88, "0 to 0.3 eV": 0.58, "0 to 1.5 eV": 0.45}, "shares_at_the_fermi_level_percent": {"Pd 4d": 73, "Mn 3d": 5, "Fe 3d": 5, "the rest": 17}, "states_at_the_fermi_level_per_eV_per_atom_of_its_element": {"Mn 3d": 0.2, "Fe 3d": 0.6, "Pd 4d": 0.74}}, "structure": {"cell": {"a": 3.889, "c": 15.564}, "sites": [["Mn", "1a", 0, 0, 0], ["Mn", "2g", 0, 0, 0.2515], ["Fe", "1b", 0, 0, 0.5], ["Pd", "1c", 0.5, 0.5, 0], ["Pd", "1d", 0.5, 0.5, 0.5], ["Pd", "2h", 0.5, 0.5, 0.2519], ["Pd", "4i", 0, 0.5, 0.1259], ["Pd", "4i", 0, 0.5, 0.3784]], "relaxed_in": "r²SCAN", "starting_structure": "a calculated one from the Alexandria database"}, "ground_state": {"method": "r²SCAN", "program": "our DFT code", "energy_above_hull_meV_per_atom": 3, "magnetic_order": "ferromagnetic"}, "notes_on_the_results": {"notes": ["Within 1.5 eV of the Fermi level the density of states, per eV and atom and averaged over about 0.1 eV, is highest (2.15) at −1.45 eV. Within 1.5 eV of the Fermi level it is lowest (0.26) at the upper end of that range."]}, "run_times": {"this_property": ["Our DFT code, r²SCAN single point with density of states (16 atoms, 243 k-points, 1,445-point k-mesh for the density of states, spin-polarised): 49 s on 16 vCPUs (AMD EPYC)."]}}